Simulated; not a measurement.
{"formula": "Pb", "space_group": "Im-3m", "property": "plasma frequency and Fermi velocity", "method": {"name": "r²SCAN", "program": "The DFT code and BoltzTraP2 26.3.1", "known_error": "In our tests on 28 metals, its plasma frequencies missed the measured ones by 13% in the median and were mostly too high, most of all in the magnets Fe and FeSn, at 1.7 and 2.6 times the measured."}, "notes": ["BoltzTraP2 interpolated the bands from 220 irreducible k-points. The sums over the Fermi surface are at 300 K, without spin–orbit coupling. The plasma frequency is Drude's, unscreened. All electrons are taken to have one mean free path λ, which isn't calculated. Correlations that make electrons heavier are left out."], "structure": {"cell": {"a": 3.957}, "sites": [["Pb", "2a", 0, 0, 0]], "relaxed_in": "r²SCAN", "starting_structure": "a calculated one from the Materials Project"}, "values": {"plasma_frequency_eV": 9.82, "rms_fermi_velocity_1e5_m_per_s": 14.1, "resistivity_times_mean_free_path_1e-16_ohm_m2": 7.35}, "measured": ["Measured on Pb (Fm-3m): plasma energy 7.36 eV (Drude fit by eye to infrared optical constants).", "Measured on Pb (Fm-3m): plasma energy 7.36 eV (from a Drude fit to permittivity)."], "ground_state": {"method": "r²SCAN", "program": "dft", "energy_above_hull_meV_per_atom": 42, "magnetic_order": "none"}, "notes_on_the_results": {"notes": ["On their own k-mesh, these sums have 0.58 states per eV and atom at the Fermi level.", "The remaining notes are on the crystal's structure and ground state.", "The crystal lies 42 meV per atom above another structure of this formula, a measured one (COD 1531228) in space group Fm-3m."]}, "run_times": {"this_property": ["r²SCAN single point with band energies, 3 runs (1 atom, 12×12×12 k-mesh): from 4 s (bands at 104 k-points) to 7 s (bands at 320 k-points) on 4 vCPUs (AMD EPYC), summing to 15 s.", "BoltzTraP2, band interpolation and Boltzmann transport, 2 runs (1 atom, 3 bands): 7 s (104 irreducible k-points) and 7 s (220 irreducible k-points) on 4 vCPUs (AMD EPYC).", "Together these used 1.9 vCPU-minutes."]}}